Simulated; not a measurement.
{"formula": "Pd2HfGa", "space_group": "P6_3/mmc", "property": "relaxed structure and formation energy", "method": {"name": "r²SCAN", "program": "dft", "known_error": "On alloys and other crystals with few anions or none in our tests, it missed measured formation enthalpies by 0.05 eV per atom and volumes by 1.5% on average. Its competing phases and elements may have used any of our builds. Put on one zero, their energies agreed within 0.13 meV per atom in nine of ten, but about one magnetic run in fifty ended in another state."}, "notes": ["A learned potential took the relaxation's first steps, and DFT finished it. No distortion of lower symmetry was looked for, except any that an order of spins or orbitals brings, so the crystal may be unstable against one.", "The values with spin–orbit coupling rest on a further run, with no atom moved. All the others leave it out.", "The hull is built from a list of measured and predicted phases of these elements, in the same method. Most of those were relaxed by a learned potential and then loosely by DFT, which in a few left the potential's cell as it was.", "In our tests the cohesive energies of 22 transition metals missed by 0.4 eV per atom on average, and a compound carries its elements' errors in proportion.", "The states at the Fermi level are averaged over about 0.1 eV.", "The formation energy is relative to fcc Pd (ferromagnetic in r²SCAN, unlike the real metal; the moments lower that metal by about 10 meV per Pd atom), hcp Hf and α-Ga."], "caution": "Some of these results are doubtful; see the notes after them.", "values": {"formation_energy_eV_per_atom": -0.763, "energy_above_hull_meV_per_atom": 15, "cohesive_energy_eV_per_atom": 5.11, "band_gap_eV": 0.0, "states_at_fermi_level_per_eV_per_atom": 0.54, "unenhanced_sommerfeld_coefficient_mJ_per_K2_per_mol_of_atoms": 1.26, "density_g_per_cm3": 11.38, "volume_Å3_per_atom": 16.81, "magnetic_order": "none", "formation_energy_with_spin_orbit_eV_per_atom": -0.763, "band_gap_with_spin_orbit_eV": 0.0, "states_at_fermi_level_with_spin_orbit_per_eV_per_atom": 0.54, "dimensions_of_bonding": 3, "is_polar": false, "nearest_neighbours_Å": {"Pd–Ga": 2.58, "Pd–Hf": 2.83}, "neighbours": {"Pd": "3 Ga at 2.58 Å, 4 Pd (1 at 2.77 and 3 at 2.88 Å) and 4 Hf (3 at 2.83 and 1 at 2.87 Å)", "Hf": "8 Pd (6 at 2.83 and 2 at 2.87 Å) and 6 Ga at 3.26 Å", "Ga": "6 Pd at 2.58 Å and 6 Hf at 3.26 Å"}, "lowest_mixture_of_other_formulas": [{"formula": "HfPdGa", "space_group": "P-62c", "share_of_atoms": 0.5, "formation_energy_eV_per_atom": -0.749, "structure_is_from": "the Materials Project"}, {"formula": "HfPd3", "space_group": "P6_3/mmc", "share_of_atoms": 0.333, "formation_energy_eV_per_atom": -0.881, "structure_is_from": "the Materials Project"}, {"formula": "PdGa", "space_group": "P2_13", "share_of_atoms": 0.167, "formation_energy_eV_per_atom": -0.656, "structure_is_from": "the Materials Project"}], "energy_above_that_mixture_meV_per_atom": 15}, "structure": {"cell": {"a": 4.273, "c": 8.505}, "sites": [["Pd", "4f", "1/3", "2/3", 0.5871], ["Hf", "2c", "1/3", "2/3", 0.25], ["Ga", "2a", 0, 0, 0]], "relaxed_in": "r²SCAN", "before_relaxation": {"source": "a calculated one from the Alexandria database", "space_group": "P6_3/mmc", "cell": {"a": 4.305, "c": 8.559}, "sites": [["Pd", "4f", "1/3", "2/3", 0.5878], ["Hf", "2c", "1/3", "2/3", 0.25], ["Ga", "2a", 0, 0, 0]]}}, "notes_on_the_results": {"notes": ["Learned potentials relaxed some other structures of this formula and put them higher, and DFT didn't calculate them, so one may still be lower. The nearest is in space group Fm-3m, and is estimated to lie about 25 meV per atom higher.", "The relaxed crystal is itself among the listed phases, one from Alexandria.", "No lower state came from starting with parallel or opposed spins."]}, "run_times": {"relaxation_and_ground_state": ["The learned potential PET-MAD, first guess at the structure, which DFT may not use (8 atoms): 14 s on 4 vCPUs (AMD EPYC).", "r²SCAN single point, 8 runs: from 9 s (8 atoms, 81 k-points, spin-polarised) to 29 s (16 atoms, 128 k-points, spin-polarised, light settings) on 4 vCPUs (AMD EPYC), summing to 1.9 min.", "r²SCAN single point, 2 runs (16 atoms, 128 k-points, spin-polarised, light settings): 14 to 15 s each on 16 vCPUs (AMD EPYC).", "r²SCAN relaxation (8 atoms, 405 k-points, 5 steps): 17 s on 4 vCPUs (AMD EPYC).", "r²SCAN single point with band energies (8 atoms, 405 k-points, bands at 147 k-points): 24 s on 4 vCPUs (AMD EPYC).", "r²SCAN single point with density of states (8 atoms, 196 k-points, 1,568-point k-mesh for the density of states): 17 s on 4 vCPUs (AMD EPYC).", "r²SCAN+SOC single point with density of states (8 atoms, 196 k-points, 1,568-point k-mesh for the density of states): 21 s on 16 vCPUs (AMD EPYC).", "Together these used 26 vCPU-minutes."]}}